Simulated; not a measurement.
{"formula": "Na6ZnSi2", "space_group": "C2/m", "property": "spin–orbit splittings at the band edges", "method": {"name": "r²SCAN with spin–orbit coupling", "program": "dft", "known_error": "In our tests on 11 semiconductors with no atom heavier than tellurium, r²SCAN's split-off energies were typically 5% under the measured ones (in Carrier and Wei, arXiv:cond-mat/0403409), while its gaps are usually too narrow, and its spin splittings have had only one test against measurement (Sakano et al., arXiv:1205.3005)."}, "notes": ["The bands, and so the gap, were made self-consistent with spin–orbit coupling, with no atom moved.", "The crystal has an inversion, which with time reversal keeps every level twofold, so no band's spins are split.", "Coordinates of k are in the reciprocal axes of the conventional cell."], "caution": "The crystal's structure or ground state is in some doubt; see the notes after the results.", "structure": {"cell": {"a": 9.617, "b": 5.186, "c": 8.901, "beta": 99.91}, "sites": [["Na", "4i", 0.1775, 0, 0.5823], ["Na", "4i", 0.2917, 0, 0.9234], ["Na", "4i", 0.4659, 0, 0.2701], ["Zn", "2a", 0, 0, 0], ["Si", "4i", 0.14, 0, 0.2422]], "relaxed_in": "r²SCAN", "starting_structure": "a calculated one from the Alexandria database"}, "values": {"r²SCAN_gap_without_the_coupling_eV": 0.16, "r²SCAN_gap_with_the_coupling_eV": 0.16, "valence_top_at": "zone-boundary point k = (0, 0, 0.5)", "conduction_bottom_at": "zone-boundary point k = (1, 0, −0.5)", "valence_spin_splitting_meV": 0, "valence_spin_splitting_coefficient_α_eV_Å": 0, "conduction_spin_splitting_meV": 0, "conduction_spin_splitting_coefficient_α_eV_Å": 0}, "ground_state": {"method": "r²SCAN", "program": "dft", "energy_above_hull_meV_per_atom": 15, "magnetic_order": "none"}, "notes_on_the_results": {"notes": ["Without the coupling, neither edge is a threefold level that lies clear of the other bands, so no split-off energy is given.", "The remaining notes are on the crystal's structure and ground state.", "In r²SCAN, a gap as narrow as this crystal's is often half the real one, or less."]}, "run_times": {"this_property": ["r²SCAN+SOC single point with band energies (9 atoms, 72 k-points, with a search for the band edges over many further k-points): 10 s on 16 vCPUs (Intel Xeon)."]}}